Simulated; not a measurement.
{"formula": "HgSnSe", "space_group": "R3m", "property": "one free layer's structure and bands, and the energy to peel it off the crystal", "method": {"name": "r²SCAN+rVV10", "program": "dft", "known_error": "In our tests its exfoliation energies lay within the wide scatter of measurements for three crystals and 35% under the one measurement for a fourth, the gaps of 11 monolayers were on average a fifth narrower than tunnelling spectra give on a substrate (which itself narrows them), and the ionisation energies of three dichalcogenides were within 0.15 eV of the usual values on a substrate, so that with the narrow gaps their affinities came out 0.4 to 0.6 eV too large, while wide-gap BN's ionisation energy was 1.5 eV too small."}, "notes": ["A layer's two faces differ, and the crystal's layers all point one way, so the free layer's energy includes that of the field across it, which the crystal lacks.", "The layer is polar, so its ionisation energies and affinities are for its lower face and then its upper one, by the heights in its structure.", "The layer's values leave out spin–orbit coupling, which can narrow a gap by several tenths of an eV, and move its edges, where they have Hg states.", "The layer was relaxed with about 14 Å of vacuum between its images, keeping its symmetry, and wasn't tested for distortions or unstable vibrations. Its cell is converged to about 0.3% by its stress, with any steps made between relaxations in fixed cells.", "The space group and the ground state are the bulk crystal's, as are the sizes of the errors in the later notes, though their warnings about the method hold for the layer too.", "The remaining notes are on the crystal's structure and ground state.", "The gap in r²SCAN+rVV10 is typically 20 to 30% too narrow, by our tests."], "caution": "Some of these results are doubtful; see the notes after them.", "values": {"exfoliation_energy_meV_per_Å2": 15.5, "exfoliation_energy_meV_per_atom": 63, "exfoliation_energy_from_a_better_stacking_meV_per_Å2": 26.2, "layer_band_gap_eV": 1.56, "layer_gap_is_direct": true, "layer_valence_top_at": "K", "layer_conduction_bottom_at": "K", "layer_ionisation_energy_eV": [4.89, 5.79], "layer_electron_affinity_eV": [3.33, 4.23], "layer_step_in_vacuum_level_eV": 0.9, "layer_magnetic_order": "none", "layer_thickness_between_outermost_nuclei_Å": 4.96, "layer_strain_when_freed_percent": 0.2, "layer_spacing_in_the_crystal_Å": 8.61, "shortest_contact_between_layers_Å": 3.69}, "structure": {"free_layer": {"layer_group_in_its_standard_setting": "p3m1", "cell": {"a": 3.767, "b": 3.767, "gamma": 120.0}, "columns": ["element", "x", "y", "height_Å"], "atoms": [["Hg", 0.0, 0.0, 2.48], ["Sn", 0.3333, 0.6667, -2.48], ["Se", 0.0, 0.0, -0.892]], "relaxed_in": "r²SCAN+rVV10"}, "bulk_crystal": {"cell": {"a": 3.761, "c": 25.84}, "sites": [["Hg", "3a", 0, 0, 0], ["Sn", "3a", 0, 0, 0.1428], ["Se", "3a", 0, 0, 0.8714]], "relaxed_in": "r²SCAN+rVV10", "starting_structure": "a calculated one from the Alexandria database"}}, "ground_state": {"method": "r²SCAN+rVV10", "program": "dft", "energy_above_hull_meV_per_atom": 193, "magnetic_order": "none"}, "notes_on_the_results": {"notes": ["By an estimate from runs of rigid layers, the crystal would gain 10.7 meV/Å² by sliding its layers to another stacking.", "Where the edges lie is less sure than the gap, since other valleys may come close.", "The layer's gap in HSE06 isn't given, since that is set up only for a layer with a gap of its own whose two faces' vacuum levels differ by under 0.5 eV.", "In the DFT code's r²SCAN+rVV10, with no dipole correction, the layer's gap is 1.56 eV with spin–orbit coupling and 1.61 eV without. Without the dipole correction, the field of the layer's images can move both these results, so neither can be set against the 1.56 eV that it has with that correction.", "The gap with spin–orbit coupling isn't given as a value, since its run lacks a dipole correction.", "The shortest contact between the crystal's layers is Hg–Sn, which may be partly a chemical bond, unlike those in the van der Waals crystals of our tests.", "The remaining notes are on the crystal's structure and ground state.", "Another structure of this formula, one from Alexandria in space group Cmme, lies 150 meV per atom below the crystal."]}, "run_times": {"this_property": ["r²SCAN+rVV10 single point, 22 runs (3 atoms): from 6 s to 12 s (both of those: 144 k-points) on 4 vCPUs (AMD EPYC), summing to 3.5 min.", "r²SCAN+rVV10 relaxation in a fixed cell, 3 runs (3 atoms, 36 k-points, cell with vacuum): from 7 s (4 steps) to 12 s (6 steps) on 4 vCPUs (AMD EPYC), summing to 28 s.", "r²SCAN+rVV10 single point with band energies, 4 runs (3 atoms, 36 k-points, cell with vacuum): from 8 s (bands at 6 k-points) to 14 s (bands at 39 k-points) on 4 vCPUs (AMD EPYC), summing to 45 s.", "r²SCAN+rVV10+SOC single point with band energies (3 atoms, 36 k-points, bands at 9 k-points, cell with vacuum): 14 s on 4 vCPUs (AMD EPYC).", "Together these used 20 vCPU-minutes."]}}